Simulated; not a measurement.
{"material": "amorphous Si₇₄Y₂₆ oxide", "nominal_atomic_percent": {"O": 65.16, "Si": 25.78, "Y": 9.06}, "how_its_cells_were_made": "The learned potential PET-MAD-S 1.6 cooled 6 melts of about 100 atoms (starting temperature 3800 to 4400 K) at 83 to 96 K/ps, with its pressure corrected to DFT's, to 45% of their starting temperature, and then to 300 K in a few ps. VASP, in r²SCAN+rVV10 without spin, then relaxed each glass's atoms and volume at 0 K. Springs kept the hot anions from pairing. So fast a quench leaves more disorder than a real glass has, and the composition may really crystallise or unmix.", "cell": "Number 3 of 6. One cell's values scatter about the glass's.", "atoms_in_the_cell": {"O": 67, "Si": 26, "Y": 10}, "structure": {"method": "A learned potential's quench, last relaxed in r²SCAN+rVV10 by our DFT code.", "cubic_cell_side_angstrom": 11.274, "positions_angstrom": {"O": [[1.13, 8.68, 9.53], [1.95, 10.81, 1.94], [0.1, 8.54, 2.47], [6.55, 10.27, 3.86], [7.1, 6.98, 6.94], [2.49, 5.09, 5.85], [4.49, 3.48, 6.55], [7.54, 2.1, 10.53], [5.63, 3.82, 9.6], [10.62, 1.81, 6.2], [1.28, 3.26, 4.26], [7.46, 4.5, 0.17], [4.14, 11.07, 4.91], [7.76, 9.12, 9.3], [0.15, 0.97, 0.58], [1.26, 0.16, 5.59], [5.73, 8.79, 11.02], [1.61, 2.81, 6.74], [5.32, 8.1, 8.54], [5.27, 1.2, 3.0], [1.13, 0.67, 8.05], [10.61, 9.79, 4.61], [9.85, 5.29, 3.52], [3.92, 5.65, 1.38], [2.44, 2.57, 2.0], [1.92, 11.19, 10.34], [6.84, 3.92, 3.07], [0.32, 6.96, 4.55], [6.42, 1.09, 6.45], [4.55, 9.97, 2.42], [1.78, 9.03, 4.59], [1.67, 6.41, 0.19], [6.24, 7.57, 3.44], [3.33, 1.67, 9.13], [0.45, 9.27, 6.94], [6.68, 0.33, 1.02], [11.15, 4.79, 5.87], [2.11, 3.91, 10.32], [10.22, 10.66, 1.92], [8.97, 1.62, 1.44], [9.02, 5.38, 8.16], [7.41, 6.84, 1.18], [4.6, 5.98, 7.05], [2.34, 7.27, 2.69], [8.7, 8.85, 3.09], [1.38, 4.96, 2.28], [7.44, 4.48, 6.24], [9.35, 6.24, 10.63], [8.8, 0.2, 5.55], [3.38, 10.31, 8.33], [3.01, 9.14, 0.39], [0.21, 5.45, 9.4], [5.13, 8.38, 5.97], [2.86, 6.1, 9.19], [10.5, 1.04, 3.62], [6.92, 6.66, 9.87], [4.06, 0.5, 0.7], [10.28, 10.01, 9.12], [8.61, 2.58, 4.5], [10.3, 7.56, 8.39], [8.71, 11.02, 10.8], [8.33, 0.28, 8.22], [9.19, 6.53, 5.72], [4.87, 4.99, 4.51], [5.52, 2.72, 0.74], [11.05, 2.87, 2.12], [7.1, 9.9, 6.7]], "Si": [[6.49, 3.32, 10.81], [7.68, 0.13, 6.72], [0.84, 1.36, 6.63], [1.68, 5.47, 10.11], [5.35, 1.25, 1.38], [8.2, 5.73, 6.8], [10.54, 1.15, 1.95], [9.65, 1.44, 4.93], [2.5, 0.3, 8.89], [10.15, 9.5, 3.06], [5.11, 10.94, 3.67], [6.49, 8.22, 9.75], [5.5, 7.31, 7.08], [4.11, 4.9, 5.89], [10.06, 6.14, 9.14], [1.25, 3.39, 2.66], [8.73, 10.42, 9.29], [8.02, 0.96, 0.29], [1.29, 4.02, 5.67], [3.35, 10.37, 1.37], [7.8, 6.08, 11.11], [1.17, 7.91, 3.57], [2.4, 6.03, 1.62], [11.24, 8.87, 8.44], [0.73, 9.91, 5.46], [10.44, 5.87, 4.86]], "Y": [[3.77, 3.78, 8.64], [3.26, 8.29, 9.75], [8.85, 3.72, 2.6], [2.11, 1.91, 0.05], [6.72, 8.91, 1.87], [0.65, 10.03, 0.38], [6.39, 3.07, 5.08], [5.7, 5.67, 2.6], [4.92, 10.47, 6.72], [7.4, 8.5, 4.97]]}}, "density": {"method": "The volume that VASP's r²SCAN+rVV10 gave after the learned potential's quench.", "known_error": "It was 4% from the measured density (root mean square) in 45 oxide glasses and dense films.", "g_per_cm3": 3.12}, "thermal_conductivity": {"method": "Calculated by the harmonic theory of Allen and Feldman, in r²SCAN+rVV10 without spin, by our plane-wave PAW DFT code. That relaxed the cell's atoms again at its volume, to 0.003 eV/Å, and found its force constants by perturbation theory, at 500 eV and Γ. They were interpolated to 4×4×4 wavevectors, with the long-ranged forces of the Born charges. A mode's diffusivity sums its couplings to the others by the heat flux, and we gave that sum's delta function a Gaussian's standard deviation of 1.3 meV, which is four spacings of the lower half of the modes. The modes have Bose–Einstein statistics, and the structure is frozen at every temperature. Anharmonicity, the long free paths of sound waves, any electrons' heat and a film's interfaces are left out.", "known_error": "It usually reads low, and it failed its check on films. For about 55 bulk oxide glasses at room temperature, it gave a median 0.8 of the measured value, and 0.65 to 1.1 for eight in ten. About a quarter of those were measured as diffusivities, which we multiplied by our own heat capacities. For 19 oxide and nitride films the median was 0.8 too, but that range was 0.5 to 1.6, and it predicted the changes between one laboratory's films no better than assuming none. In–Zn and In–Ga–Zn oxides read 0.45 to 0.75, and no oxide of Hf or Zr could be checked. Other temperatures are nearly unchecked, and the cold values can be much lower still, as Si₃N₄'s was at 100 K.", "at_300_k_w_per_m_k": 0.726, "along_x_y_and_z_at_300_k_w_per_m_k": [0.698, 0.753, 0.727], "by_temperature_w_per_m_k": {"100 K": 0.38, "150 K": 0.514, "200 K": 0.607, "250 K": 0.675, "300 K": 0.726, "400 K": 0.797, "500 K": 0.843, "600 K": 0.873}}, "dielectric_response": {"method": "Perturbation theory in r²SCAN+rVV10 by our DFT code, on a shifted 2×2×2 mesh, with the ions' part from the harmonic modes at Γ. One soft mode can dominate that part in a cell.", "known_error": "These weren't themselves checked against measurements. In 356 oxide cells both constants were a median 2% above those of a method in VASP, whose static constant erred by about 25% against measured oxides. That one was 1.6 to 1.8 times too high for five of nine films with much La or Zr, and only 0.4 to 0.6 of the four highest measured constants, those of Nb₂O₅, SrTa₂O₆, LaLuO₃ and a bismuth borate.", "electronic_dielectric_constant": 2.63, "static_dielectric_constant": 6.81, "mean_born_charges_e": {"O": -1.78, "Si": 3.25, "Y": 3.51}}, "run_times": ["r²SCAN+rVV10 relaxation, perturbation theory with a field and Allen–Feldman sums in our DFT code (103 atoms): 551 s on 16 vCPUs (AMD EPYC)."]}